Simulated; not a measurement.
{"formula": "Ba4Zr3S10", "space_group": "I4/mmm", "property": "electronic permittivity and Born charges", "method": {"name": "HSE06 perturbation theory, with the ions held, on the structure from r²SCAN+rVV10", "program": "dft", "known_error": "In our tests of HSE06 on 19 crystals without moments, the electronic permittivity was typically 2% from the measured one, and at worst 35% too low."}, "notes": ["Those differ slightly, which adds to the error of any difference between the runs, and can by itself fail a check.", "The indices and the reflectance, at normal incidence, hold well below the gap and above the vibrations, and the polarisability is by Clausius and Mossotti's relation. A single permittivity is a mean over directions, and the single index and the reflectance follow from the mean electronic permittivity. The principal indices are listed lowest first, and the birefringence is their spread.", "Tensors have x along a and y in the plane of a and b, and a Born tensor is that of the atom at its site's listed position, with a row for each direction of the field. An element's sites are numbered in the structure's order.", "The structure's stability wasn't tested in HSE06."], "caution": "Some of these results are doubtful; see the notes after them.", "structure": {"cell": {"a": 5.001, "c": 35.61}, "sites": [["Ba", "4e", 0, 0, 0.3001], ["Ba", "4e", 0, 0, 0.4322], ["Zr", "2a", 0, 0, 0], ["Zr", "4e", 0, 0, 0.143], ["S", "4c", 0, 0.5, 0], ["S", "4e", 0, 0, 0.0705], ["S", "4e", 0, 0, 0.2132], ["S", "8g", 0, 0.5, 0.1392]], "relaxed_in": "r²SCAN+rVV10", "starting_structure": "a calculated one from the Materials Project"}, "values": {"electronic_permittivity": 6.87, "refractive_index": 2.62, "principal_refractive_indices": [2.567, 2.648, 2.648], "birefringence": 0.081, "reflectance_below_the_gap": 0.2, "electronic_polarisability_Å3_per_formula_unit": 70.3, "electronic_permittivity_tensor": [[7.01, 0, 0], [0, 7.01, 0], [0, 0, 6.59]], "born_charges_e": [{"site": "Ba1", "mean": 2.83, "tensor": [[2.55, 0, 0], [0, 2.55, 0], [0, 0, 3.38]]}, {"site": "Ba2", "mean": 2.8, "tensor": [[2.94, 0, 0], [0, 2.94, 0], [0, 0, 2.51]]}, {"site": "Zr1", "mean": 7.3, "tensor": [[7.65, 0, 0], [0, 7.65, 0], [0, 0, 6.59]]}, {"site": "Zr2", "mean": 7.12, "tensor": [[7.51, 0, 0], [0, 7.51, 0], [0, 0, 6.35]]}, {"site": "S1", "mean": -3.41, "tensor": [[-2.24, 0, 0], [0, -6.2, 0], [0, 0, -1.78]]}, {"site": "S2", "mean": -3.26, "tensor": [[-2.21, 0, 0], [0, -2.21, 0], [0, 0, -5.36]]}, {"site": "S3", "mean": -3.03, "tensor": [[-2.13, 0, 0], [0, -2.13, 0], [0, 0, -4.84]]}, {"site": "S4", "mean": -3.35, "tensor": [[-2.21, 0, 0], [0, -6.06, 0], [0, 0, -1.78]]}]}, "ground_state": {"method": "r²SCAN+rVV10", "program": "dft", "energy_above_hull_meV_per_atom": 13, "magnetic_order": "none"}, "notes_on_the_results": {"notes": ["The field's k-mesh was a little too coarse. So HSE06's response is corrected by two thirds of the change that r²SCAN shows from that mesh to a converged one, since HSE06's electronic permittivity changed by about that share in our tests. Uncorrected, the mean electronic permittivity is 6.73.", "Where the gap without exact exchange is narrow or closed, as it is here, HSE06's electronic permittivity can be far off.", "The remaining notes are on the crystal's structure and ground state.", "At its size, the gap in r²SCAN+rVV10 is typically 20 to 40% too narrow, by our tests, and can be under half the real one."]}, "run_times": {"this_property": ["HSE06 single point (17 atoms, 25 k-points): 23 s on 16 vCPUs (AMD EPYC).", "HSE06 DFPT permittivity and Born charges with their ground state (17 atoms, 25 k-points): 16 min on 32 vCPUs (AMD EPYC).", "r²SCAN DFPT permittivity and Born charges with their ground state (17 atoms, 25 k-points): 54 s on 16 vCPUs (AMD EPYC).", "r²SCAN DFPT permittivity and Born charges with their ground state (17 atoms, 49 k-points, 200-point k-mesh for the density and further k-points of its own for the field's response): 78 s on 16 vCPUs (AMD EPYC).", "Together these used 9.1 vCPU-hours."]}}